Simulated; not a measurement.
{"formula": "Cs3SrCr2Br9", "space_group": "P-3m1", "property": "electric field gradients and quadrupole couplings", "method": {"name": "r²SCAN+U+rVV10 (U = 1 eV on Cr)", "program": "dft", "known_error": "In our tests on 74 crystals, none a known magnet or with a U, 83 quadrupole couplings lay typically 10% from the measured ones, but small ones can be far off, and in four salts with nearly degenerate d orbitals Fe's Mössbauer splittings were mostly 1.6 to 3 times too large."}, "notes": ["The gradients are for atoms at rest. Vzz is the tensor's principal value of largest size. A coupling is the size of eQVzz/h, for the isotope's tabulated quadrupole moment Q (Stone, IAEA, INDC(NDS)-0833, 2021). A site's number counts its element's sites in the structure's order.", "The gradients are those of the magnetic state, whose order, uneven filling of the orbitals or slight distortion can give a site a gradient or an asymmetry that the structure's symmetry forbids. Where it makes a site's atoms differ, the largest is given. An NQR line leaves out the hyperfine field of that order, which would split it.", "The remaining notes are on the crystal's structure and ground state.", "r²SCAN+U+rVV10 can choose the wrong magnetic order, or give one to a crystal that really has none."], "caution": "Some of these results are doubtful; see the notes after them.", "values": {"sites": {"Cs1": {"Vzz_1e21_V_per_m2": 0.09, "asymmetry": 0.0, "isotope": "133Cs", "quadrupole_coupling_size_MHz": 0.0077, "highest_NQR_line_MHz": 0.0017}, "Cs2": {"Vzz_1e21_V_per_m2": 0.27, "asymmetry": 0.0, "isotope": "133Cs", "quadrupole_coupling_size_MHz": 0.022, "highest_NQR_line_MHz": 0.005}, "Sr": {"Vzz_1e21_V_per_m2": -1.21, "asymmetry": 0.0, "isotope": "87Sr", "quadrupole_coupling_size_MHz": 8.9, "highest_NQR_line_MHz": 1.48}, "Cr": {"Vzz_1e21_V_per_m2": 0.04, "asymmetry": 0.0, "isotope": "53Cr", "quadrupole_coupling_size_MHz": 0.162, "highest_NQR_line_MHz": 0.081}, "Br1": {"Vzz_1e21_V_per_m2": 29.7, "asymmetry": 0.02, "Vzz_axis": "towards a neighbouring Cr", "isotope": "79Br", "quadrupole_coupling_size_MHz": 222, "highest_NQR_line_MHz": 111}, "Br2": {"Vzz_1e21_V_per_m2": 15.4, "asymmetry": 0.03, "Vzz_axis": "along its bonds to Cr and Sr", "isotope": "79Br", "quadrupole_coupling_size_MHz": 115, "highest_NQR_line_MHz": 57.4}}}, "structure": {"cell": {"a": 7.74, "c": 9.551}, "sites": [["Cs", "1a", 0, 0, 0], ["Cs", "2d", "1/3", "2/3", 0.3281], ["Sr", "1b", 0, 0, 0.5], ["Cr", "2d", "1/3", "2/3", 0.8484], ["Br", "3e", 0.5, 0, 0], ["Br", "6i", 0.1757, 0.8243, 0.6842]], "relaxed_in": "r²SCAN+U+rVV10 (U = 1 eV on Cr)", "starting_structure": "a calculated one from the Alexandria database"}, "ground_state": {"method": "r²SCAN+U+rVV10", "program": "dft", "energy_above_hull_meV_per_atom": 42, "magnetic_order": "ferromagnetic", "kind_of_order_is_decided_in_this_method": false}, "notes_on_the_results": {"notes": ["By Löwdin's projections, Br1's p orbital along the axis of Vzz holds 1.68 electrons, and the two across it 1.88 each on average; Br2's p orbital along the axis of Vzz holds 1.75 electrons, and the two across it 1.85 each on average. These counts move charge from anions to cations, so they compare only between sites with like neighbours, and to about 0.03 electron. In our tests an imbalance of under 0.2 electron followed the gradient poorly.", "At Cs1, Cs2, Sr and Cr, a coarser mesh of k-points may change the gradient by up to a quarter, or by 0.04 × 10²¹ V/m² where it is small.", "The remaining notes are on the crystal's structure and ground state.", "The magnetic order is undecided, since the lowest states are too close to rank with confidence.", "The Cr ions lie on a symmetry axis and, by a rough count from the net moment, may have their d level partly filled, and no run started from a Jahn–Teller distortion that alternates from ion to ion. So r²SCAN+U+rVV10 could have missed a gap that needs such a distortion, or an order of the orbitals or charges.", "The electrons with a U may settle in several states, and this is the lowest that a search found in this cell.", "The crystal comes out as a metal with its U, which suits insulators: a U favours moments, and an order of charges or orbitals that would open a gap can be missed."]}, "run_times": {"this_property": ["r²SCAN+U+rVV10 single point with electric field gradients, 2 runs (15 atoms, spin-polarised): 50 s (525 k-points) and 55 s (243 k-points) on 16 vCPUs (Intel Xeon).", "r²SCAN+U+rVV10 single point (15 atoms, 384 k-points, spin-polarised): 59 s on 16 vCPUs (Intel Xeon).", "Together these used 44 vCPU-minutes."]}}